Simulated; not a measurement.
{"formula": "Tm4Si2O7S3", "space_group": "I4_1/amd", "property": "orbital make-up of the electronic states", "method": {"name": "r²SCAN, with Löwdin's projections of the states", "program": "our DFT code", "known_error": "In our tests on 61 crystals, our DFT code and VASP agreed within 0.05 eV on a centre and 1 point on a share nine times in ten, but another choice of orbitals often changes a share by 10 to 60% of itself, and typically moves a centre by 0.1 eV, or by 0.3 for an early metal's d and 0.7 for a metal's p."}, "notes": ["Our DFT code projects the states on free atoms' orbitals, made orthogonal by Löwdin's method, and our own script averages over energy, so counts and shares are approximate.", "A shell's centre is the mean energy of the middle 80% of its filled states, over all its element's atoms, and its marks are the means around their 10% and 90% points. Its count includes its share of the bonds, so a formally empty shell has one too.", "What a shell has below the lowest energy that is counted, as in the 2s bands of N, O and F, is left out, so its count can be short.", "Energies are from the valence-band top, and states are counted down to −12 eV. A shell may have gaps between its marks, so its centre is a mean and needn't be a level. Weight in a distant band can pull a mark far out, and the centre too.", "The shares of the highest filled and the lowest empty state are means over any states that are degenerate with them. Those within 0.3 eV can differ, since a flatter band nearby can outweigh that state.", "The rest of the states lies in shells that aren't named, such as most elements' outer s, or in no orbital, as between the atoms. Most metals' empty p shells aren't projected on, so their neighbours' counts and shares take in part of that weight.", "The d shell of Tm is wide enough to take in part of the neighbours' states, so its weight in the filled states can be too high.", "The remaining notes are on the crystal's structure and ground state.", "Tm is calculated as trivalent, with its 4f electrons held in the core, so their moment and levels are left out. Its PAW file is pslibrary's, regenerated with an added f projector that was set by agreement with VASP.", "Tm's empty 4f level may really lie below the conduction band, and narrow the gap.", "The gap in r²SCAN is usually too narrow, unless a real 4f level lies inside it."], "structure": {"origin_choice": 2, "cell": {"a": 11.528, "c": 13.398}, "sites": [["Tm", "16g", 0.1725, 0.4225, 0.875], ["Tm", "16h", 0, 0.0137, 0.34], ["Si", "16h", 0, 0.1245, 0.0953], ["O", "8e", 0, 0.25, 0.1494], ["O", "16h", 0, 0.0153, 0.1734], ["O", "32i", 0.1245, 0.1086, 0.0407], ["S", "4a", 0, 0.75, 0.125], ["S", "4b", 0, 0.25, 0.375], ["S", "16f", 0.3545, 0, 0]], "relaxed_in": "r²SCAN", "starting_structure": "a measured one from the Crystallography Open Database"}, "values": {"filled_shells": {"Tm 5d": {"electrons_per_atom": 1.4, "centre_eV": -4.15, "lower_mark_eV": -9.5, "upper_mark_eV": -1.3}, "Si 3p": {"electrons_per_atom": 0.9, "centre_eV": -6.56, "lower_mark_eV": -8.4, "upper_mark_eV": -4.6}, "O 2p": {"electrons_per_atom": 5.0, "centre_eV": -4.93, "lower_mark_eV": -7.5, "upper_mark_eV": -3.0}, "S 3p": {"electrons_per_atom": 4.8, "centre_eV": -1.77, "lower_mark_eV": -3.7, "upper_mark_eV": -0.5}}, "shares_within_0.3_eV_of_the_valence_band_top_percent": {"S 3p": 79, "O 2p": 13, "Tm 5d": 5, "Si 3p": 1, "the rest": 2}, "shares_within_0.3_eV_of_the_conduction_band_bottom_percent": {"Tm 5d": 79, "O 2p": 3, "S 3p": 2, "Si 3p": 1, "the rest": 16}, "shares_of_the_highest_filled_state_percent": {"S 3p": 91, "O 2p": 5, "Tm 5d": 3, "the rest": 1}, "shares_of_the_lowest_empty_state_percent": {"Tm 5d": 81, "O 2p": 4, "the rest": 15}}, "ground_state": {"method": "r²SCAN", "program": "our DFT code", "energy_above_hull_meV_per_atom": 16, "magnetic_order_without_4f_moments": "none"}, "run_times": {"this_property": ["Our DFT code, r²SCAN single point with density of states (64 atoms, 3×3×3 k-mesh, 7×7×7 k-mesh for the density of states): 1.8 min on 16 vCPUs (AMD EPYC)."]}}